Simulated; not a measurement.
{"formula": "Bi3InTe6", "space_group": "R3m", "property": "electronic permittivity and Born charges", "method": {"name": "HSE06 perturbation theory, with the ions held, on the structure from r²SCAN+rVV10", "program": "dft", "known_error": "In our tests of HSE06 on 19 crystals without moments, the electronic permittivity was typically 2% from the measured one, and at worst 35% too low."}, "notes": ["Those differ slightly, which adds to the error of any difference between the runs, and can by itself fail a check.", "The structure's stability wasn't tested in HSE06.", "The remaining notes are on the crystal's structure and ground state.", "Without spin–orbit coupling, the gap in r²SCAN+rVV10 of a compound of Pb, Bi or Po can be far wider than the real one, as it is in PbTe and Bi₂Te₃.", "With spin–orbit coupling a gap in r²SCAN+rVV10 is usually too narrow, so it needn't be nearer the real one than the gap without."], "caution": "Some of these results are doubtful; see the notes after them.", "values": {"electronic_permittivity": null, "refractive_index": null, "principal_refractive_indices": null, "birefringence": null, "reflectance_below_the_gap": null, "electronic_polarisability_Å3_per_formula_unit": null, "electronic_permittivity_tensor": null, "born_charges_e": null}, "structure": {"cell": {"a": 4.355, "c": 62.169}, "sites": [["Bi", "3a", 0, 0, 0], ["Bi", "3a", 0, 0, 0.1032], ["Bi", "3a", 0, 0, 0.5028], ["In", "3a", 0, 0, 0.6027], ["Te", "3a", 0, 0, 0.1972], ["Te", "3a", 0, 0, 0.3001], ["Te", "3a", 0, 0, 0.4086], ["Te", "3a", 0, 0, 0.6944], ["Te", "3a", 0, 0, 0.8028], ["Te", "3a", 0, 0, 0.9127]], "relaxed_in": "r²SCAN+rVV10", "starting_structure": "a calculated one, made by putting other elements into a structure from the Materials Project or the Crystallography Open Database and relaxing it with the learned potential PET-OMat"}, "ground_state": {"method": "r²SCAN+rVV10", "program": "dft", "energy_above_hull_meV_per_atom": 11, "magnetic_order": "none"}, "notes_on_the_results": {"notes": ["The numbers that follow are only as calculated, and are too unsure to count as results. The response to a field didn't converge with the k-points of our usual mesh, and no finer one was run.", "Electronic permittivity ε∞, with the ions held: 20.52 in the plane of a and b and 14.89 along c, with a mean of 18.65. Well below the gap and above the vibrations, the mean gives a refractive index of 4.318, and the birefringence is 0.671, with the lower index for a field along c.", "Born charges in e, as means over directions, with their range over an element's sites: Bi +5.26 to +5.97, In +5.09, Te −5.26 to −2.51.", "Where the gap without exact exchange is narrow or closed, as it is here, HSE06's electronic permittivity can be far off.", "Spin–orbit coupling closes the gap in r²SCAN+rVV10, so these values, which leave it out, may be far off."]}, "run_times": {"this_property": ["HSE06 single point (10 atoms, 25 k-points): 21 s on 16 vCPUs (AMD EPYC).", "HSE06 DFPT permittivity and Born charges with their ground state (10 atoms, 25 k-points): 8.6 min on 32 vCPUs (AMD EPYC).", "r²SCAN DFPT permittivity and Born charges with their ground state (10 atoms, 25 k-points): 3.5 min on 4 vCPUs (AMD EPYC).", "r²SCAN DFPT permittivity and Born charges with their ground state (10 atoms, 169 k-points, 484-point k-mesh for the density and further k-points of its own for the field's response): 4.2 min on 16 vCPUs (AMD EPYC).", "Together these used 6.0 vCPU-hours."]}}